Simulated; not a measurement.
{"formula": "SnO", "space_group": "P4/nmm", "property": "a dopant's or impurity's charge states, levels and formation energy", "of": {"defect": "W on Sn's site"}, "series": ["Guests on Sn's site in SnO (P4/nmm)", "W on Sn's site in different crystals"], "results": {"r²SCAN+rVV10": {"method": {"name": "r²SCAN+rVV10 supercell at one k-point, searched from several starting structures in PBEsol, corrected for its size, and set against HSE06's band edges, with the energies of the states that are stable or nearly so from a larger supercell of 100 atoms at four k-points", "program": "VASP 6.6.1 for the supercells and the alignment of the band edges, and our DFT code for the host's permittivities, gap in HSE06 and competing phases, with our own scripts for the search, the relaxations and the size correction", "known_error": "As it's run here, against 33 measured levels of 4d and 5d metals on a site (21 in Si or Ge), this method was 0.18 eV off on average, or 14% of the gap (35% at worst), and mostly too high, where guessing mid-gap is 26% off. Any that it didn't find in the gap (5) count as at its edge. That passed our mark. For impurities of all sorts it missed our pass mark in Ge, since it lacked over a fifth of the levels and it often mistook the change from one guest to another: 29 levels were 24% of the gap off on average, and mostly too high. The tests of the method as it's run here weren't blind: the calculation, and our rules for which values count, were refined after results on those cases had been seen, though nothing was fitted to them. Formation energies were checked only for 8 interstitial 3d metals in Si, and were 0.43 eV (16%) from measured ones on average, and mostly too low.", "formation_energies": "They are VASP's, all lowered by 0.17 eV, which is our DFT code's difference from it on single points at a charge of +2, each with its own elements. That is because VASP's PAW files here are lighter."}, "values": {"host_band_gap_in_HSE06_eV": 0.27, "stable_charges": [2, 1, 0], "further_charges_may_be_stable": true, "transition_levels": [{"charges": "+2/+1", "rests_on": "a hydrogen-like model with r²SCAN's band mass", "above_valence_band_eV": 0.23, "below_conduction_band_eV": 0.04, "kind": "shallow donor"}, {"charges": "+1/0", "rests_on": "a hydrogen-like model with r²SCAN's band mass", "above_valence_band_eV": 0.26, "below_conduction_band_eV": 0.01, "kind": "shallow donor"}], "formation_energy_with_fermi_level_at_valence_band_top_eV": {"+3": 3.58, "+2": 2.88, "+1": 3.11, "0": 3.37}, "formation_energy_with_fermi_level_in_mid_gap_eV": 3.15, "growth_for_these_energies": {"favours_the_defect": "most", "chemical_potentials_from_elements_at_0_K_eV": {"W": -0.73, "Sn": 0.0}, "in_equilibrium_with": ["the phases into which the crystal would decompose, in its place", "elemental Sn", "solid SnO₂ from the Materials Project", "solid Sn₅W₈O₂₂ from the Materials Project"]}}, "bader_charges": {"method": "Bader's partition of r²SCAN+rVV10's density in our DFT code, on VASP's structures and spins, in units of e. They are usually much smaller than formal charges.", "by_the_cell's_charge": {"+2": {"guest": 2.05, "atom_that_it_replaces": 1.33, "nearest_neighbours": [{"element": "O", "count": 4, "mean_charge": -1.26, "in_the_perfect_crystal": -1.33}]}}}, "second_code": {"method": "Our DFT code repeated the stable states in r²SCAN+rVV10 as single points on VASP's structures and spins, with its own PAW files and its own energies of the elements. It then searched each for a lower electronic state, with the spin free and the atoms held. The structures, the band edges, any change in a larger supercell and any hydrogen-like estimate are taken from the first calculation, so those aren't checked.", "formation_energy_from_the_elements_in_mid_gap": {"VASP_eV": 2.6, "dft_eV": 2.42, "difference_as_percent": -6.7}, "search_by_charge": {"+2": "It found no state more than 0.05 eV lower."}}}, "HSE06": {"method": {"name": "HSE06 supercell at one k-point, with the atoms relaxed from where r²SCAN+rVV10 left them after a search in PBEsol, and corrected for its size, with r²SCAN+rVV10's changes of energy in a larger supercell of 100 atoms at four k-points", "program": "Our DFT code, after the semilocal runs in VASP 6.6.1, with our own scripts for the search, the relaxations and the size correction", "known_error": "As it's run here, against 33 measured levels of 4d and 5d metals on a site (21 in Si or Ge), this method was 0.12 eV off on average, or 10% of the gap (32% at worst), and mostly too high, where guessing mid-gap is 26% off. Any that it didn't find in the gap (6) count as at its edge. That passed our mark. For impurities of all sorts it missed our pass mark in Ge, since it lacked over a fifth of the levels and it often mistook the change from one guest to another: 30 levels were 24% of the gap off on average, and mostly too high. The tests of the method as it's run here weren't blind: the calculation, and our rules for which values count, were refined after results on those cases had been seen, though nothing was fitted to them."}, "values": {"host_band_gap_eV": 0.33, "stable_charges": [2, 1, 0], "further_charges_may_be_stable": true, "transition_levels": [{"charges": "+2/+1", "rests_on": "a hydrogen-like model with r²SCAN's band mass", "above_valence_band_eV": 0.29, "below_conduction_band_eV": 0.04, "kind": "shallow donor"}, {"charges": "+1/0", "rests_on": "a hydrogen-like model with r²SCAN's band mass", "above_valence_band_eV": 0.32, "below_conduction_band_eV": 0.01, "kind": "shallow donor"}]}}, "DD-RSH-CAM": {"method": {"name": "DD-RSH-CAM supercell at one k-point, with the atoms relaxed from where r²SCAN+rVV10 left them after a search in PBEsol, and corrected for its size, with r²SCAN+rVV10's changes of energy in a larger supercell of 100 atoms at four k-points", "program": "Our DFT code, after the semilocal runs in VASP 6.6.1, with our own scripts for the search, the relaxations and the size correction", "known_error": "As it's run here, against 31 measured levels of 4d and 5d metals on a site (21 in Si or Ge), this method was 0.17 eV off on average, or 13% of the gap (32% at worst), and mostly too high, where guessing mid-gap is 25% off. Any that it didn't find in the gap (6) count as at its edge. That passed our mark. It gave no value for 2 more. For impurities of all sorts it missed our pass mark in Ge, since it lacked over a fifth of the levels and it often mistook the change from one guest to another: 30 levels were 23% of the gap off on average, and mostly too high. The tests of the method as it's run here weren't blind: the calculation, and our rules for which values count, were refined after results on those cases had been seen, though nothing was fitted to them."}, "values": {"host_band_gap_eV": 0.56, "stable_charges": [2, 1, 0], "further_charges_may_be_stable": true, "transition_levels": [{"charges": "+2/+1", "above_valence_band_eV": 0.44, "below_conduction_band_eV": 0.12}, {"charges": "+1/0", "above_valence_band_eV": null, "below_conduction_band_eV": null}]}}}, "agreement": "The functionals r²SCAN+rVV10, HSE06 and DD-RSH-CAM agree that this defect can turn positive (a donor level), and that it is stable at a charge of +2, +1 and 0. A level counts here however deep it is, and needn't dope the crystal. Further charges may be stable in each. Of the levels that can be compared, (+2/+1) differs most: r²SCAN+rVV10, HSE06 and DD-RSH-CAM put it 85%, 88% and 79% of the way up their gaps, and differ by 9% of the gap. In r²SCAN+rVV10 and HSE06 it is taken as shallow, with a hydrogen-like model's depth. Levels that aren't settled in DD-RSH-CAM are left out of this comparison, and may differ more. These results aren't independent: the hybrids start from r²SCAN+rVV10's structures and spins, or from each other's, and try no other charge, and r²SCAN+rVV10 takes HSE06's band edges.", "formation_energy_from_the_elements_in_mid_gap": {"about": "The guest comes from its element at 0 K, and any atom that it replaces returns to its own, so no compound limits their chemical potentials. The Fermi level is in the middle of HSE06's gap, and each method has its own lowest charge there. The elements have r²SCAN's structures and magnetic orders in each method, but for weak moments and moves worth under 0.05 eV, and any change that r²SCAN found in a larger supercell is added in each. Unless it's noted otherwise, the r²SCAN and rev-vdW-DF2 values are VASP's, shifted by our DFT code's difference from it on single points in r²SCAN. The HSE06 value comes from the same code and supercells as its levels, with no dispersion forces. The rev-vdW-DF2 value comes from single points in VASP on r²SCAN's structures and spins, at each charge within 0.5 eV of the lowest in r²SCAN. HSE06's and rev-vdW-DF2's formation energies haven't been checked against measurements. HSE06's value rests on elemental W, and a hybrid is poorly suited to a metal with partly filled d bands.", "r²SCAN+rVV10": {"program": "VASP, shifted towards our DFT code", "charge": 2, "energy_eV": 2.42}, "HSE06": {"program": "our DFT code", "charge": 2, "energy_eV": 2.22, "by_charge_with_fermi_level_at_valence_band_top_eV": {"+2": 1.88}}, "rev-vdW-DF2": {"program": "VASP, shifted towards our DFT code", "charge": 2, "energy_eV": 2.38}, "agreement": {"on_the_sign": "they agree", "spread_eV": 0.2, "spread_as_percent_of_the_mean_size": 9}}, "explaining_quantities": {"about": "These are for the first supercell, and the charges that came out stable, except those whose energy is only an estimate. Each functional relaxes from the last one's structure, and stops once it's predicted to gain under 8 meV more (16 in r²SCAN, after its first step), so distances may be a few hundredths of an Å off its own minimum, or still the last one's. One k-point can split bonds that should be equal, by as much as 6% for a soft centre in a narrow gap, and so a splitting of that size doesn't show a real distortion. A guest's move off its site may be false too. Orbitals are Kohn–Sham ones at the supercell's one k-point, which misses the band edges, and count from that functional's own valence-band top with no correction for the cell's charge, so they aren't transition levels. The nearest atoms needn't all be bonded.", "host_band_edges_on_r²SCAN+rVV10's_structure_with_the_mean_potentials_aligned": {"r²SCAN+rVV10": {"valence_band_top_eV": 0.0, "conduction_band_bottom_eV": 0.03}, "HSE06": {"valence_band_top_eV": -0.16, "conduction_band_bottom_eV": 0.11}}, "host_static_permittivity_in_r²SCAN_principal_values": [12.6, 22.2, 22.2], "r²SCAN+rVV10": {"moments_and_shares": "within VASP's atomic spheres", "nearest_atoms_of_the_replaced_atom_Å": {"O": [2.22, 2.22, 2.22, 2.22]}, "by_charge": {"+2": {"nearest_atoms_Å": {"O": [1.9, 1.9, 1.91, 1.91]}, "guest_off_its_site_Å": 0.47, "largest_move_of_a_host_atom_Å": 0.16, "the_cell's_moment_μB": 0, "highest_filled_orbital": {"eV": -0.46, "percent_on_the_guest": 20}, "lowest_empty_orbital": {"eV": 0.57, "percent_on_the_guest": 65}}}}, "HSE06": {"moments_and_shares": "Hirshfeld's and Voronoi's, in our DFT code", "nearest_atoms_of_the_replaced_atom_Å": {"O": [2.21, 2.21, 2.21, 2.21]}, "by_charge": {"+2": {"nearest_atoms_Å": {"O": [1.88, 1.88, 1.89, 1.89]}, "guest_off_its_site_Å": 0.52, "largest_move_of_a_host_atom_Å": 0.16, "the_cell's_moment_μB": 0, "highest_filled_orbital": {"eV": -0.5, "percent_on_the_guest": 9}, "lowest_empty_orbital": {"eV": 1.19, "percent_on_the_guest": 27}}}}, "DD-RSH-CAM": {"moments_and_shares": "Hirshfeld's and Voronoi's, in our DFT code", "nearest_atoms_of_the_replaced_atom_Å": {"O": [2.2, 2.2, 2.2, 2.2]}, "by_charge": {"+2": {"nearest_atoms_Å": {"O": [1.87, 1.87, 1.88, 1.88]}, "guest_off_its_site_Å": 0.52, "largest_move_of_a_host_atom_Å": 0.16, "the_cell's_moment_μB": 0, "highest_filled_orbital": {"eV": -0.49, "percent_on_the_guest": 8}, "lowest_empty_orbital": {"eV": 1.45, "percent_on_the_guest": 26}}, "+1": {"nearest_atoms_Å": {"O": [1.94, 1.95, 1.95, 1.95]}, "guest_off_its_site_Å": 0.36, "largest_move_of_a_host_atom_Å": 0.12, "the_cell's_moment_μB": 1, "moment_on_the_guest_μB": 0.84, "highest_filled_orbital": {"eV": -0.32, "percent_on_the_guest": 30}, "lowest_empty_orbital": {"eV": 1.55, "percent_on_the_guest": 23}}}}}, "structure": {"host": {"relaxed_in": "r²SCAN+rVV10", "relaxed_by": "our DFT code", "origin_choice": 2, "cell": {"a": 3.795, "c": 4.767}, "sites": [["Sn", "2c", 0.25, 0.25, 0.2403], ["O", "2a", 0.75, 0.25, 0]], "starting_structure": "a measured one from the Crystallography Open Database"}, "defect_in_r²SCAN+rVV10": {"supercell_vectors_Å": [[7.589, -3.795, 4.767], [3.795, 7.589, -4.767], [-3.795, 7.589, 4.767]], "the_16_nearest_atoms_from_the_guest_by_charge_Å": {"+2": [["O", -1.82, 0.03, -0.55], ["O", -0.01, -1.82, -0.54], ["O", 0.03, 1.84, -0.53], ["O", 1.84, -0.02, -0.53], ["Sn", 1.97, 1.97, -1.83], ["Sn", -1.98, 1.97, -1.84], ["Sn", 1.99, -1.96, -1.84], ["Sn", -1.98, -1.98, -1.87], ["Sn", -1.86, -1.83, 2.9], ["Sn", -1.86, 1.84, 2.9], ["Sn", 1.88, 1.87, 2.88], ["Sn", -3.88, 0.01, 0.52], ["Sn", 1.83, -1.89, 2.91], ["Sn", 0.02, -3.9, 0.49], ["Sn", 3.89, 0.0, 0.53], ["Sn", 0.03, 3.91, 0.49]]}}}, "notes": {"on all the methods": ["Charges from +4 to 0 were calculated, in a supercell of 48 atoms whose images lie 9.7 Å apart. There, at one mean-value k-point, away from Γ, VASP relaxed 28 defect structures with PBEsol, and then, with r²SCAN+rVV10, the best at each charge that the defect held. A relaxation stops, often at its first step in the second functional, once it is predicted to gain under 4 meV more in the first or 8 meV in the second (16 after its first step), and that gain is counted. One that runs out of steps may have up to 50 meV left. The size correction (after Kumagai and Oba) uses a static permittivity of 13 to 22 by axis. That permittivity may not be converged. Of the structures in PBEsol, 12 began from random distortions, at charges of +2, +1 and 0. Where PBEsol left other forms near the best there, the lowest few were relaxed in r²SCAN+rVV10 too. That stage found no clearly lower state that is counted.", "Only the nearest neighbours are listed, so longer bonds may be left out.", "Every value leaves out spin–orbit coupling. It is strong in the 5d shell of W, so any level or spin that involves that shell is less sure.", "The host was relaxed with its symmetry kept. On a coarser k-mesh that both codes took, VASP's gap with the supercell's PAW files differs from our DFT code's in HSE06 by +0.017 eV (+6.2%), and in DD-RSH-CAM by +0.030 eV (+8.4%).", "DD-RSH-CAM's share of exact exchange comes from the electronic permittivity in r²SCAN, and wasn't made self-consistent. Fitted to the screening in the random-phase approximation on r²SCAN's bands, its inverse range is 1.30 Å⁻¹.", "The search can still miss a lower structure. In 91 settled defects of a random sample, twelve further random starting structures at each charge that they held lowered the least energy at some Fermi level by over 0.1 eV in 11, in r²SCAN's first supercell. The median of those falls was 0.4 eV (17% of the gap), and the largest 1.9 eV. Counting unstable charges too, 27 of 424 states fell by over 0.1 eV. This record's values include no such further random structures.", "To scale any error here, 0.1 eV is 37% of this crystal's gap in HSE06. The tests and other runs of ours that the methods' notes cite mostly used earlier builds of the programs."], "on r²SCAN+rVV10": ["Aligned by the mean electrostatic potential, HSE06's valence-band top lies 0.16 eV below r²SCAN+rVV10's, and its conduction-band bottom 0.08 eV above r²SCAN+rVV10's, whose gap is 0.03 eV with the supercell's settings. Since its bands meet or nearly do, r²SCAN+rVV10's edges needn't be the same states as HSE06's, so whatever rests on them is rough. Unless it is said below, a deep level stays put while those edges move, so its depth changes by that edge's shift.", "With r²SCAN+rVV10, VASP also relaxed the states that are stable or nearly so in a larger supercell, of 100 atoms whose images lie 12.3 Å apart, and corrected them likewise. That changed their energies by +0.05 eV at +2, +0.13 eV at +1 and +0.16 eV at +1 with the electron trapped. In that cell they and the perfect crystal were last relaxed with four k-points in place of one, which by itself changed their energies by up to 0.02 eV, except that a state with a trapped or a widely spread carrier kept one, and takes that change from a state without it. The results include those changes, while the structures are the first cell's. Any other charge takes the change of the nearest one that was repeated without a trapped carrier. Counting from the valence-band top, the first cell alone gave (+2/+1) at 0.16 eV; (+1/0) not settled.", "The level (+2/+1) is shallow: no deeper state of its electron was found by a search that began in PBEsol, and a hydrogen-like model with a calculated band mass of 0.28 free-electron masses binds it by roughly 0.044 eV. The level (+1/0) is shallow: no deeper state of its electron was found by a search that began in PBEsol, and a hydrogen-like model with a calculated band mass of 0.28 free-electron masses binds it by roughly 0.011 eV.", "At a charge of +2, it has 4 O at 1.91 Å, where Sn had 4 O at 2.22 Å, and lies 0.5 Å off the site.", "These energies put the crystal 40 meV per atom above its competing phases of other formulas, so it is taken as level with them, which narrows the chemical potentials' range or fixes them.", "Where W has a partly filled d or f shell, its levels are less sure, since r²SCAN misplaces such a shell. No run was made at a negative charge, since the search stops where PBEsol shows no level of the defect's own for more electrons, so such a state isn't ruled out.", "O₂ is taken as no richer than at 1000 K and 1 bar, and all else is at 0 K.", "At a charge of +3, where it isn't stable, the last carriers may be the band's own, which only so small a cell holds near the defect.", "The chemical potentials rest on energies at 0 K in r²SCAN+rVV10, by our DFT code, of the elements, the host and any competing phases, each relaxed within its symmetry and searched for lower magnetic states in small cells. Those phases were picked from lists of known and predicted crystals by earlier calculations and learned potentials' estimates, so one may have been missed. Unmeasured cells that seem to be only the host with a little of the guest weren't counted.", "With so narrow a gap in r²SCAN the bands are far from parabolic, so the band mass is rough, and so is a shallow level's depth."], "on HSE06": ["Our DFT code then relaxed the perfect cell and six of the defect's structures in HSE06, on the same lattice but without dispersion forces. The perfect cell's atoms moved by up to 0.02 Å, which gained 0.05 eV, and the defect's structures were given the same moves beforehand. The valence-band top and the gap of 0.33 eV are HSE06's by our DFT code for the crystal's own cell, whose atoms were relaxed likewise, but on a k-mesh and with its symmetry kept. That widened the gap by 0.06 eV.", "At each structure's end our DFT code searched for a lower electronic state, with the net spin free. The atoms were held in that search, so it can miss a state that is lower only once they have moved. For the states that count it found none more than 0.03 eV lower.", "With r²SCAN+rVV10, VASP also relaxed the states that are stable or nearly so in a larger supercell, of 100 atoms whose images lie 12.3 Å apart, and corrected them likewise. That changed their energies by +0.05 eV at +2 and +0.13 eV at +1. In that cell they and the perfect crystal were last relaxed with four k-points in place of one, which by itself changed their energies by up to 0.02 eV, except that a state with a trapped or a widely spread carrier kept one, and takes that change from a state without it. HSE06 wasn't run in that cell, and its energies at those charges are given the same changes. Any other charge takes the change of the nearest one that was repeated without a trapped carrier. Where its own electron is spread and not trapped, that state takes the change of the one without it.", "As the Fermi level rises through the gap, the defect's charge goes from +2 to +1, then 0. (+2/+1) is shallow: no deeper state of its electron was found, and a hydrogen-like model with a calculated band mass of 0.28 free-electron masses binds it by roughly 0.044 eV. (+1/0) is shallow: no deeper state of its electron was found, and a hydrogen-like model with a calculated band mass of 0.28 free-electron masses binds it by roughly 0.011 eV. No negative state was found to be stable in the gap.", "Counting from the valence-band top, the study from r²SCAN+rVV10's energies, in HSE06's gap of 0.27 eV on r²SCAN's structure, has (+2/+1) shallow, about 0.044 eV from the conduction-band bottom by a hydrogen-like model; (+1/0) shallow, about 0.011 eV from the conduction-band bottom by a hydrogen-like model.", "At a charge of +2, it has 4 O at 1.88 Å, where Sn had 4 O at 2.21 Å, and lies 0.5 Å off the site.", "In HSE06 some of the charge is in a band at a charge of +3, so that state is left out.", "The defect's own relaxation in HSE06 gained 0.03 eV at +2, 0.02 eV at +1 and 0.01 eV at 0.", "Where W has a partly filled d or f shell, its levels are less sure, since its starting structures and spins come from semilocal functionals, and a hybrid too can misplace such a shell. No run was made at a negative charge, since the search stops where PBEsol shows no level of the defect's own for more electrons, so such a state isn't ruled out.", "A shallow level's depth isn't the hybrid's own, since the model takes the mass and permittivity that the study in r²SCAN used.", "With so narrow a gap in r²SCAN the bands are far from parabolic, so the band mass is rough, and so is a shallow level's depth."], "on DD-RSH-CAM": ["Our DFT code then relaxed the perfect cell and six of the defect's structures in DD-RSH-CAM, on the same lattice but without dispersion forces. The perfect cell's atoms moved by up to 0.03 Å, which gained 0.26 eV, and the defect's structures were given the same moves beforehand. The valence-band top and the gap of 0.56 eV are DD-RSH-CAM's by our DFT code for the crystal's own cell, whose atoms were relaxed likewise, but on a k-mesh and with its symmetry kept. That widened the gap by 0.20 eV. DD-RSH-CAM's share of exact exchange falls from 100% at short range to 13% at long range, which is the inverse of the crystal's electronic permittivity, and is half way between at 0.4 Å.", "At each structure's end our DFT code searched for a lower electronic state, with the net spin free. The atoms were held in that search, so it can miss a state that is lower only once they have moved. For the states that count it found none more than 0.03 eV lower.", "With r²SCAN+rVV10, VASP also relaxed the states that are stable or nearly so in a larger supercell, of 100 atoms whose images lie 12.3 Å apart, and corrected them likewise. That changed their energies by +0.05 eV at +2 and +0.13 eV at +1. In that cell they and the perfect crystal were last relaxed with four k-points in place of one, which by itself changed their energies by up to 0.02 eV, except that a state with a trapped or a widely spread carrier kept one, and takes that change from a state without it. DD-RSH-CAM wasn't run in that cell, and its energies at those charges are given the same changes. Any other charge takes the change of the nearest one that was repeated without a trapped carrier. Where its own electron is spread and not trapped, that state takes the change of the one without it.", "As the Fermi level rises through the gap, the defect's charge goes from +2 to +1, then 0. (+2/+1) lies 0.44 eV above the valence-band top and 0.12 eV below the conduction-band bottom. (+1/0) isn't settled: at a charge of 0, a further electron may well be held like the one before it, but this method can't show by how much. It isn't known whether the defect can turn negative.", "Counting from the valence-band top, the study from r²SCAN+rVV10's energies, in HSE06's gap of 0.3 eV, has (+2/+1) shallow, about 0.044 eV from the conduction-band bottom by a hydrogen-like model; (+1/0) shallow, about 0.011 eV from the conduction-band bottom by a hydrogen-like model.", "At a charge of +2, it has 4 O at 1.88 Å, where Sn had 4 O at 2.20 Å, and lies 0.5 Å off the site. At a charge of +1, with one unpaired electron and 78% of the atoms' spin on one W, it has 4 O at 1.95 Å, where Sn had 4 O at 2.20 Å, and lies 0.4 Å off the site.", "In DD-RSH-CAM some of the charge is in a band at a charge of +3, so that state is left out.", "The defect's own relaxation in DD-RSH-CAM gained 0.04 eV at +2, 0.02 eV at +1 and 0.03 eV at 0.", "Where W has a partly filled d or f shell, its levels are less sure, since its starting structures and spins come from semilocal functionals, and a hybrid too can misplace such a shell.", "These further numbers aren't settled. By DD-RSH-CAM's own states, at +3, +2, +1 and 0, (+1/0) lies 0.22 eV inside the conduction band.", "In our tests on oxides of Zn, Cd or main-group metals, DD-RSH-CAM's gap was usually wider than the measured one, in nine of them by 0.7 eV on average. So this gap may be too wide, and levels may lie nearer one edge or both than is given."]}, "run_times": ["HSE06 single point, with a search for lower states, in our DFT code (48 atoms): 163 s on 8 vCPUs (AMD EPYC).", "HSE06 relaxation, with a search for lower states, in our DFT code, 7 runs (48 atoms): 127 to 2,150 s each on 8 vCPUs (AMD EPYC, Intel Xeon).", "HSE06 band edges of the host in our DFT code (4 atoms): 5 s on 16 vCPUs (AMD EPYC).", "HSE06 relaxation of the host's own cell in our DFT code (4 atoms): 30 s on 8 vCPUs (Intel Xeon).", "HSE06 band edges of the host in our DFT code (4 atoms): 15 s on 8 vCPUs (AMD EPYC).", "DD-RSH-CAM single point, with a search for lower states, in our DFT code (48 atoms): 249 s on 8 vCPUs (AMD EPYC).", "DD-RSH-CAM relaxation, with a search for lower states, in our DFT code, 7 runs (48 atoms): 233 to 4,031 s each on 8 vCPUs (AMD EPYC, Intel Xeon).", "DD-RSH-CAM band edges of the host in our DFT code (4 atoms): 12 s on 16 vCPUs (AMD EPYC).", "DD-RSH-CAM relaxation of the host's own cell in our DFT code (4 atoms): 20 s on 8 vCPUs (AMD EPYC).", "DD-RSH-CAM band edges of the host in our DFT code (4 atoms): 45 s on 8 vCPUs (Intel Xeon).", "HSE06 single point of a reference in our DFT code, 2 runs (1 to 2 atoms): 19 to 22 s each on 8 vCPUs (AMD EPYC).", "r²SCAN+rVV10 single point, with a search for lower states, in our DFT code, 2 runs (48 atoms): 29 to 498 s each on 8 vCPUs (AMD EPYC, Intel Xeon).", "r²SCAN+rVV10 single point of a reference in our DFT code, 2 runs (1 to 2 atoms): 4 to 5 s each on 8 vCPUs (AMD EPYC, Intel Xeon)."]}